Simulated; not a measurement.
{"formula": "Fe2CoSi", "space_group": "Immm", "property": "plasma frequency and Fermi velocity", "method": {"name": "r²SCAN", "program": "The DFT code and BoltzTraP2 26.3.1", "known_error": "In our tests on 28 metals, its plasma frequencies missed the measured ones by 13% in the median and were mostly too high, most of all in the magnets Fe and FeSn, at 1.7 and 2.6 times the measured."}, "notes": ["BoltzTraP2 interpolated the bands from 1874 irreducible k-points. The sums over the Fermi surface are at 300 K, without spin–orbit coupling. The plasma frequency is Drude's, unscreened. All electrons are taken to have one mean free path λ, which isn't calculated. Correlations that make electrons heavier are left out.", "These are the figures of the magnetic order that is given, and can change much with that order.", "The remaining notes are on the crystal's structure and ground state.", "r²SCAN puts the magnetic metals Cr, Fe and Co too low in energy beside many of their compounds, so one that has been made can seem unstable, most of all where that element is among its competing phases.", "r²SCAN can give a metal moments that are too large, or that the real one lacks, and can choose the wrong order."], "caution": "The crystal's structure or ground state is in some doubt; see the notes after the results.", "values": {"plasma_frequency_eV": 5.48, "rms_fermi_velocity_1e5_m_per_s": 5.55, "resistivity_times_mean_free_path_1e-16_ohm_m2": 10.1, "lowest_plasma_frequency_eV": 5.18, "highest_plasma_frequency_eV": 5.83, "resistivity_times_mean_free_path_along_best_axis_1e-16_ohm_m2": 8.38, "resistivity_times_mean_free_path_along_worst_axis_1e-16_ohm_m2": 13.3, "spin_polarisation_of_current_percent": 53}, "structure": {"cell": {"a": 2.896, "b": 3.879, "c": 7.921}, "sites": [["Fe", "4i", 0, 0, 0.2469], ["Co", "2b", 0, 0.5, 0.5], ["Si", "2d", 0.5, 0, 0.5]], "relaxed_in": "r²SCAN", "starting_structure": "a calculated one from the Alexandria database"}, "ground_state": {"method": "r²SCAN", "program": "dft", "energy_above_hull_meV_per_atom": 78, "magnetic_order": "ferromagnetic"}, "notes_on_the_results": {"notes": ["The plasma frequency is 5.83 eV along b, 5.41 along a and 5.18 along c, with a root mean square of 5.48.", "The resistivity times λ is 8.38 × 10⁻¹⁶ Ω m² along b, 9.85 along a and 13.3 along c, with a harmonic mean of 10.1.", "The mean plasma frequency is 4.79 eV for the majority spin and 2.65 eV for the minority spin, which add in squares. In these sums the two spins have 0.17 and 0.24 states per eV and atom, with root-mean-square velocities of 7.55 and 3.51 × 10⁵ m/s. With one relaxation time, the current's spin polarisation is 53%, in favour of the majority spin.", "The remaining notes are on the crystal's structure and ground state.", "Another structure of this formula, one from the Materials Project in space group F-43m, lies 65 meV per atom below the crystal."]}, "run_times": {"this_property": ["r²SCAN single point with band energies, 6 runs (4 atoms, 5,488 k-points, spin-polarised): from 19 s (bands at 290 k-points) to 31 s (bands at 320 k-points) on 16 vCPUs (Intel Xeon), summing to 2.4 min.", "BoltzTraP2, band interpolation and Boltzmann transport, 3 runs (4 atoms, 10 bands): from 16 s (290 irreducible k-points) to 25 s (1,874 irreducible k-points) on 4 vCPUs (AMD EPYC), summing to 59 s.", "Together these used 42 vCPU-minutes."]}}